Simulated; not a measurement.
{"formula": "V4Ni2C", "space_group": "Fd-3m", "property": "Bader charges", "method": {"name": "r²SCAN, with Bader's analysis of the density", "program": "our DFT code", "known_error": "In our tests on over 100 crystals, our DFT code's and VASP's mean charges of an element differed by 0.01 e in the median, and by about 0.3 e at most, in perchlorates, where our DFT code's match a calculation with all the electrons."}, "notes": ["Sites are numbered by element in the order of the structure's list, and are given only where an element's atoms differ by 0.05 e or more.", "A Bader charge is not an oxidation state: in a salt it's usually smaller, and in an alloy it also counts how the atoms share the space.", "Our own script averages the atoms' charges, and gives any maximum of the density on a bond between two like atoms of a non-metal or metalloid to those atoms.", "Electrons between the atoms, as in an electride, count as an atom's unless the density has a maximum there.", "The remaining notes are on the crystal's structure and ground state.", "r²SCAN can give a metal moments that are too large, or that the real one lacks, and can choose the wrong order."], "caution": "The crystal's structure or ground state is in some doubt; see the notes after the results.", "values": {"mean_charges_e": {"V": 1.02, "Ni": -1.07, "C": -1.94}, "charges_of_unlike_sites_e": {"V1": 0.79, "V2": 1.09}, "mean_basin_volumes_Å3": {"V": 10.2, "Ni": 14.2, "C": 11.1}}, "structure": {"origin_choice": 2, "cell": {"a": 10.866}, "sites": [["V", "16c", 0, 0, 0], ["V", "48f", 0.4413, 0.125, 0.125], ["Ni", "32e", 0.2077, 0.2077, 0.2077], ["C", "16d", 0.5, 0.5, 0.5]], "relaxed_in": "r²SCAN", "starting_structure": "a calculated one from the Alexandria database"}, "ground_state": {"method": "r²SCAN", "program": "our DFT code", "energy_above_hull_meV_per_atom": 0, "magnetic_order": "antiferromagnetic", "kind_of_order_is_decided_in_this_method": false}, "notes_on_the_results": {"notes": ["The remaining notes are on the crystal's structure and ground state.", "The magnetic order is undecided, since the lowest states are too close to rank with confidence.", "In its magnetic order, a distortion shifts atoms by up to 0.04 Å, which is averaged out in the structure that is given."]}, "run_times": {"this_property": ["Our DFT code, r²SCAN single point with Bader charges (28 atoms, 7×7×7 k-mesh, spin-polarised): 3.4 min on 16 vCPUs (Intel Xeon)."]}}